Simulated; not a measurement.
{"formula": "La2O3", "space_group": "P-3m1", "property": "a calculation that gave no result", "of": {"calculation": "a search for hops in a learned potential", "settings": {"ion": "La", "by": "interstitial"}}, "method": {"name": "a search for hops in a learned potential, for the crystal as relaxed in r²SCAN", "program": "UPET 0.3.1, and the DFT code"}, "notes": ["The remaining notes are on the crystal's structure and ground state.", "The gap in r²SCAN is typically 20 to 30% too narrow, by our tests."], "caution": "Some of these results are doubtful; see the notes after them.", "structure": {"cell": {"a": 3.935, "c": 6.126}, "sites": [["La", "2d", "1/3", "2/3", 0.2461], ["O", "1a", 0, 0, 0], ["O", "2d", "1/3", "2/3", 0.6461]], "relaxed_in": "r²SCAN", "starting_structure": "a calculated one from the Materials Project"}, "ground_state": {"method": "r²SCAN", "program": "dft", "energy_above_hull_meV_per_atom": 0, "magnetic_order": "none"}, "notes_on_the_results": {"notes": ["No barrier is given for interstitial La, since the search in the learned potential failed to reach the saddle of a hop that may decide the barrier, and a second search, in PET-OMat, gave no sound path either. So DFT had no sound path to calculate. The search ran in the learned potential PET-MAD, in a supercell of 45 atoms that repeats every 9.2 Å, with the crystal's lattice held. The interstitial and its saddles were then relaxed again in a cell of 315 atoms (18.4 Å), whose energies are given. The potential has no notion of charge. The interstitial is at (0.00, 0.00, 0.50), with 8 O at 2.45 to 2.83 Å and 6 La at 3.03 Å. Energies are counted from the interstitial's lowest form. The lowest hops are one of 3.94 Å along a, with its saddle at 0.97 eV (1.73 in the smaller cell); one in which 2 atoms move together, by 2.75 and 2.75 Å, at 1.78 eV (2.50 in the smaller cell); one in which 2 atoms move together, by 5.10 and 2.75 Å, at 2.33 eV (3.70 in the smaller cell). Of 8 candidate hops, 3 were followed to a saddle. As the potential relaxes them, without DFT, the hops that it followed to a saddle cross the crystal in the ab plane at 0.97 eV, which fails a check and may be far off. That figure doesn't count as a value. Halfway along, and roughly relaxed by the potential in the smaller cell, one hop whose saddle wasn't reached lies at 0.23 eV. The search broke down there, so that is no result. Every barrier, place, length and energy here, but the perfect crystal's, comes from structures that the learned potential relaxed and DFT didn't. Fixed settings of the search for hops, unless a run says otherwise: BFGS relaxes the defect's forms to 0.015 eV/Å or for 150 steps, whichever comes first. A band starts with 5 to 9 images between its ends, and has springs of 1 eV/Å² and the improved tangent. FIRE moves it to 0.3 eV/Å or for 25 steps, and then, with its top image climbing and looser limits for the others, to 0.04 eV/Å or for 80 steps. A band that passes a resting place is split there. A top image that hasn't settled is then moved on its own, by BFGS. A hop is given up if its ends relax to other places, if over 0.12 eV/Å is left on its top image, or if an atom jumps over 2.2 Å between images. In a larger cell BFGS relaxes each form and saddle to 0.01 eV/Å or for 110 steps, with a saddle kept from moving along its band. Any band still running 120 minutes into the search is stopped, and so is any relaxation at 180 minutes. Within one search, any second potential only recalculates the energies, with no atom moved, and its figures aren't given here.", "In hindsight, the atoms don't move in step in the hop whose moves are 5.10 and 2.75 Å, though they're said to move together. At the top of its path, at least one of them has under a third of the fastest one's pace, for the length of its move."]}, "run_times": {"this_calculation": ["The learned potential PET-MAD, relaxations and nudged elastic bands for an interstitial's hops (46 atoms, at least 3 paths, minima and saddles relaxed again with 316 atoms): 15 min on 16 vCPUs (Intel Xeon).", "The learned potential PET-OMat, relaxations and nudged elastic bands for an interstitial's hops (46 atoms, at least 4 paths, minima and saddles relaxed again with 316 atoms): 15 min on 16 vCPUs (AMD EPYC).", "Together these used 8.1 vCPU-hours."]}}